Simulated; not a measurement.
{"formula": "Li2PtO3", "space_group": "C2/m", "property": "band gap under pressure", "method": {"name": "r²SCAN, from cells of slightly less and more volume with the shape and atoms relaxed, at 0 K", "program": "dft", "known_error": "In our tests of r²SCAN on nine mostly stiff crystals without moments, the gap's dE/d ln V was on average 1.0 eV from the measured one and its dE/dP 7 meV per GPa, though a soft crystal's error per GPa can be many times that."}, "notes": ["The slopes leave out spin–orbit coupling, which can change them.", "The remaining notes are on the crystal's structure and ground state.", "In our tests on compounds of Rh, Ir, Pd, Pt or Au with oxygen or a halogen, the gap in r²SCAN was typically 30 to 50% narrower than HSE06's, which may itself be too wide."], "caution": "Some of these results are doubtful; see the notes after them.", "structure": {"cell": {"a": 5.195, "b": 8.986, "c": 5.071, "beta": 110}, "sites": [["Li", "2a", 0, 0, 0], ["Li", "2d", 0, 0.5, 0.5], ["Li", "4g", 0, 0.3372, 0], ["Pt", "4h", 0, 0.1667, 0.5], ["O", "4i", 0.2319, 0, 0.7357], ["O", "8j", 0.249, 0.1735, 0.2668]], "relaxed_in": "r²SCAN", "starting_structure": "a calculated one from the Open Quantum Materials Database"}, "values": {"gap_slope_with_pressure_meV_per_GPa": null, "gap_slope_with_log_volume_eV": null, "least_direct_gap_slope_with_log_volume_eV": -1.49, "hydrostatic_bulk_modulus_GPa": 115}, "ground_state": {"method": "r²SCAN", "program": "dft", "energy_above_hull_meV_per_atom": 0, "band_gap_eV": 2.41, "band_gap_with_spin_orbit_eV": 2.35, "magnetic_order": "none"}, "notes_on_the_results": {"notes": ["With 2% less and more volume (steps of 0.02 in ln V), and the shape and atoms relaxed, the pressure changes by +2.41 and −2.20 GPa, which is a bulk modulus of 115 GPa. Each 1% of volume changes a by 0.26%, b by 0.26% and c by 0.46%, and the angles too.", "The r²SCAN gap changes by +38 meV when squeezed and by −65 meV when stretched. Those make no single slope, as the top of the valence bands moves to another k-point when squeezed. The squeezed side alone gives a dE/d ln V of −1.91 eV and the stretched side −3.24, and neither counts as a result.", "The least direct gap changes by +30 meV when squeezed and by −29 meV when stretched, so its dE/d ln V is −1.49 eV and its dE/dP is 12.9 meV per GPa."]}, "run_times": {"this_property": ["r²SCAN relaxation in a fixed cell, 7 runs (12 atoms, 392 k-points): from 9 s (2 steps) to 18 s (5 steps) on 16 vCPUs (AMD EPYC), summing to 98 s.", "r²SCAN single point with band energies, 3 runs (12 atoms, 100 k-points): from 10 s (bands at 87 k-points) to 13 s (bands at 80 k-points) on 4 vCPUs (AMD EPYC), summing to 35 s.", "Together these used 28 vCPU-minutes."]}}